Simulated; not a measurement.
{"formula": "Rb2CaSnBr6", "space_group": "P2_1/c", "property": "relaxed structure and formation energy", "method": {"name": "r²SCAN+rVV10", "program": "dft"}, "notes": ["A learned potential took the relaxation's first steps, and DFT finished it. No distortion of lower symmetry was looked for, except any that an order of spins or orbitals brings, so the crystal may be unstable against one.", "The values with spin–orbit coupling rest on a further run, with no atom moved. All the others leave it out.", "The hull is built from a list of measured and predicted phases of these elements, in the same method. Most of those were relaxed by a learned potential and then loosely by DFT, which in a few left the potential's cell as it was.", "A label such as Br1 counts that element's sites, in the structure's order.", "The formation energy is relative to bcc Rb, fcc Ca, grey Sn and solid Br₂.", "Our list of phases has no other structure of this formula, so none was compared.", "The gap of a halide in r²SCAN+rVV10 is typically 25 to 35% too narrow, by our tests.", "With spin–orbit coupling a gap in r²SCAN+rVV10 is usually too narrow, so it needn't be nearer the real one than the gap without."], "structure": {"cell": {"a": 7.619, "b": 8.188, "c": 13.528, "beta": 124.04}, "sites": [["Rb", "4e", 0.2806, 0.0831, 0.7498], ["Ca", "2a", 0, 0, 0], ["Sn", "2d", 0.5, 0, 0.5], ["Br", "4e", 0.1492, 0.0176, 0.2465], ["Br", "4e", 0.2289, 0.6974, 0.0475], ["Br", "4e", 0.3583, 0.1893, 0.0473]], "relaxed_in": "r²SCAN+rVV10", "before_relaxation": {"source": "a calculated one from the Alexandria database", "space_group": "P2_1/c", "cell": {"a": 7.936, "b": 8.26, "c": 13.887, "beta": 124.8}, "sites": [["Rb", "4e", 0.2718, 0.0676, 0.7499], ["Ca", "2a", 0, 0, 0], ["Sn", "2d", 0.5, 0, 0.5], ["Br", "4e", 0.1528, 0.0221, 0.2463], ["Br", "4e", 0.2437, 0.7065, 0.048], ["Br", "4e", 0.3442, 0.1992, 0.0472]]}}, "values": {"formation_energy_eV_per_atom": -1.753, "energy_above_hull_meV_per_atom": 24, "cohesive_energy_eV_per_atom": 3.38, "band_gap_eV": 3.5, "gap_is_direct": false, "least_direct_gap_eV": 3.58, "density_g_per_cm3": 3.84, "volume_Å3_per_atom": 34.97, "magnetic_order": "none", "formation_energy_with_spin_orbit_eV_per_atom": -1.747, "band_gap_with_spin_orbit_eV": 3.37, "least_direct_gap_with_spin_orbit_eV": 3.45, "dimensions_of_bonding": 3, "is_polar": false, "nearest_neighbours_Å": {"Ca–Br": 2.86, "Sn–Br": 2.94, "Rb–Br": 3.4}, "neighbours": {"Rb": "8 Br at 3.40 to 3.83 Å [1 more Br at 4.39 Å]", "Ca": "6 Br (2 at 2.86, 2 at 2.88 and 2 at 2.89 Å) [CaBr₆ octahedron]", "Sn": "6 Br (2 at 2.94, 2 at 2.96 and 2 at 2.97 Å) [SnBr₆ octahedron]", "Br1": "1 Ca at 2.86 Å, 1 Sn at 2.94 Å and 2 Rb at 3.40 and 3.41 Å", "Br2": "1 Ca at 2.89 Å, 1 Sn at 2.96 Å and 3 Rb (1 at 3.42, 1 at 3.64 and 1 at 3.83 Å)", "Br3": "1 Ca at 2.88 Å, 1 Sn at 2.97 Å and 3 Rb (1 at 3.41, 1 at 3.63 and 1 at 3.83 Å)"}, "lowest_mixture_of_other_formulas": [{"formula": "RbCaBr3", "space_group": "Cmcm", "share_of_atoms": 0.5, "formation_energy_eV_per_atom": -2.219, "structure_is_by_analogy": true}, {"formula": "Rb3Sn2Br7", "space_group": "P2_1/c", "share_of_atoms": 0.3, "formation_energy_eV_per_atom": -1.453, "structure_is_by_analogy": true}, {"formula": "RbSn2Br5", "space_group": "I4/mcm", "share_of_atoms": 0.2, "formation_energy_eV_per_atom": -1.161, "structure_is_from": "the Materials Project"}], "energy_above_that_mixture_meV_per_atom": 24}, "notes_on_the_results": {"notes": ["Through its 6 Br, Ca shares corners with 6 Sn. Through its 6 Br, Sn shares corners with 6 Ca. That count leaves out Rb.", "No moments survive from a start with parallel spins.", "The band gap is indirect, from the zone-boundary point k = (0, 0.5, 0.5) to the zone-boundary point k = (0.5, 0, 0). The least direct gap lies at the zone-boundary point k = (0.5, 0, 0). Here k is in the reciprocal axes of the conventional cell."], "on_the_method": {"known_error": "On compounds with a large volume per atom in our tests, it missed measured formation enthalpies by 0.06 eV per atom and volumes by 1.7% on average. Its competing phases and elements may have used any of our builds. Put on one zero, their energies agreed within 0.13 meV per atom in nine of ten, but about one magnetic run in fifty ended in another state."}}, "run_times": {"relaxation_and_ground_state": ["The learned potential PET-MAD, first guess at the structure, which DFT may not use (20 atoms): 9 s on 4 vCPUs (AMD EPYC).", "r²SCAN+rVV10 single point, 2 runs (20 atoms): 18 s (60 k-points) and 25 s (18 k-points, spin-polarised) on 16 vCPUs (Intel Xeon).", "r²SCAN+rVV10 single point (20 atoms, 12 k-points): 23 s on 4 vCPUs (Intel Xeon).", "r²SCAN+rVV10 relaxation (20 atoms, 18 k-points, 6 steps): 28 s on 16 vCPUs (Intel Xeon).", "r²SCAN+rVV10 single point with band energies, 2 runs (20 atoms, 18 k-points): 15 s (bands at 19 k-points) and 29 s (bands at 48 k-points) on 16 vCPUs (Intel Xeon).", "r²SCAN+rVV10+SOC single point with band energies, 2 runs (20 atoms, 12 k-points): 11 s (bands at 11 k-points) and 13 s (with a search for the band edges over many further k-points) on 16 vCPUs (AMD EPYC).", "Together these used 39 vCPU-minutes."]}}